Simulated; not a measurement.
{"material": "R-3m PtTe(0001) on Pm-3n Mo₃Ge(111)", "family": "joints between two conductors", "design": {"substrate": "Mo3Ge", "film": "PtTe", "fit": 1}, "method": "One abrupt interface between two stoichiometric slabs in vacuum, at 0 K, with the film strained to the substrate. Indices are on the axes of each space group's standard setting. Each crystal was relaxed beforehand in r²SCAN+rVV10 in VASP. The learned potential PET-MAD ranked its faces and endings, and with D3 chose the arrangement, and but for magnetic metals and some other magnets set the film's thinning and inner displacements and each slab's far face, which DFT holds as they are. r²SCAN+rVV10 in our DFT code (PAW, 480 eV, dipole correction) relaxed up to 6 Å on each side of the interface, and the same atoms of each slab alone, for up to three pairs of endings. The values are those of the pair with the highest work of separation less the cost of its two cuts, which is the potential's less what the bare slabs gain in DFT.", "check_against_measurements": {"summary": "The works were compared with published values for 30 pairs. The 6 pairs of solid elements, whose values rest on estimated surface energies, were 0.27 J/m² off (root mean square), but the 24 of a metal on a carbide, nitride or boride, mostly measured as liquid drops and then raised by 28% (the median by which the solid metals' calculated surface energies exceed their liquids' measured surface tensions), were 1.3 J/m² too high on average, and their differences hardly beat predicting none (1.15 against 1.26 J/m²). The work functions of 41 faces, nearly all of elements, were 0.31 eV off, and 0.11 eV too low on average. Works between other compounds, and the distance, are unchecked. About a fifth of the library was added after this comparison: most of its magnets, ordered alloys and semimetals, every crystal of over 24 atoms, and those with Pr, Nd or a noble gas.", "properties": {"work of separation": {"bar": "missed, with an error in a change of 1.18 J/m², against a bar of 0.45 and 1.44 for predicting no change", "least_change_taken_as_resolved": "1.45 J/m²"}, "contact potential": {"bar": "missed, with an error in a change of 0.41 eV, against a bar of 0.30 and 0.82 for predicting no change", "least_change_taken_as_resolved": "0.45 eV"}}}, "warnings": ["Nothing tests how far the two crystals would react in time, or whether this interface could be grown. Other faces, endings or oxygen contents can give very different values."], "substrate": {"formula": "Mo3Ge", "space_group": "Pm-3n", "lattice_lengths_A": [4.932, 4.932, 4.932], "face": "(111)", "cells_in_the_ending": 1, "outer_planes_before_relaxing": "Mo₃, Ge at 0.7 Å, Mo₃ at 1.4 Å, Ge at 2.1 Å", "on_the_relaxed_bare_face": "each element's outermost atom lies at a depth of 0.0 Å for Mo and 0.5 Å for Ge", "bare_work_function_eV": 4.03}, "film": {"formula": "PtTe", "space_group": "R-3m", "lattice_lengths_A": [3.96, 3.96, 20.328], "face": "(0001)", "cells_in_the_ending": 1, "outer_planes_before_relaxing": "Te, Pt at 1.2 Å, Pt at 2.7 Å", "on_the_relaxed_bare_face": "each element's outermost atom lies at a depth of 0.0 Å for Te and 1.2 Å for Pt", "note": "The lattice lengths are the unstrained crystal's, and the bare levels the strained film's.", "bare_work_function_eV": 4.82}, "fit": "3 cells of PtTe(0001) on 1 of Mo₃Ge(111), with [10-10] along [10-1], in 42.1 Å² and 60 atoms; the film is strained by +1.7% and +1.7% in the plane and −1.9% along its normal", "values": {"work_of_separation_J_per_m2": 2.55, "shortest_distance_across_A": 2.72, "contact_potential_eV": 0.79}, "standard_errors": {}, "definitions": {"work_of_separation_J_per_m2": "The energy to part the interface into two relaxed slabs, with the film still strained.", "shortest_distance_across_A": "The shortest distance between an atom of the substrate and one of the film.", "contact_potential_eV": "The film's work function less the substrate's, on the bare faces that join."}, "search": ["the learned potential PET-MAD, with D3's dispersion, relaxed 32 placings of 2 pairs of endings, and has a work of separation of 2.52 J/m² for this one", "Mo₃Ge ends, before relaxing and in one cell of its face, in Mo₃, Ge at 0.7 Å, Mo₃ at 1.4 Å, Ge at 2.1 Å", "PtTe ends, before relaxing and in one cell of its face, in Te, Pt at 1.2 Å, Pt at 2.7 Å"], "other_endings": ["in the same DFT with Mo₃Ge ending in Ge, Mo₃ at 0.7 Å, Ge at 1.4 Å, Mo₃ at 2.1 Å, which ranks 0.80 J/m² behind: contact potential +0.37 eV and work of separation 1.77 J/m², with a bare work function of 4.45 eV for Mo₃Ge and Te–Mo nearest across (its joined cell's furthest atom, of Ge, moved 0.24 Å)"], "bonding": "shortest distance across 2.72 Å (Te–Mo, the film's atom first); contacts within 1.17 times their covalent radii and 0.7 Å of both atoms' shortest: Te–Mo 28.5 per nm² at 2.72–3.18 Å, Pt–Mo 7.1 per nm² at 2.99–3.00 Å", "structure": {"cell_A": [[6.975, 0.0, 0.0], [-3.487, 6.04, 0.0], [0.0, 0.0, 38.4]], "symbols": "Ge Mo Mo Mo Ge Mo Mo Mo Ge Mo Mo Mo Ge Mo Mo Mo Ge Mo Mo Mo Ge Mo Mo Mo Ge Mo Mo Mo Ge Mo Mo Mo Ge Mo Mo Mo Te Pt Pt Te Te Pt Pt Te Te Pt Pt Te Te Pt Pt Te Te Pt Pt Te Te Pt Pt Te", "substrate_atoms": 36, "positions_from_the_learned_potential_A": [[3.49, 6.04, 7.17], [4.39, 3.41, 7.9], [1.83, 2.1, 7.9], [4.25, 0.51, 7.9], [0.0, 4.02, 8.46], [2.66, 4.48, 9.14], [1.78, 0.06, 9.14], [6.04, 1.5, 9.13], [3.49, 2.01, 9.99], [0.86, 5.53, 10.6], [-1.73, 4.02, 10.6], [0.87, 2.53, 10.6], [0.0, 0.0, 11.28], [2.61, 0.49, 12.01], [5.25, 2.02, 12.01], [2.6, 3.53, 12.01], [0.0, 4.03, 12.72], [0.87, 1.51, 13.44], [5.23, -0.0, 13.44], [-2.62, 4.53, 13.44], [3.49, 2.01, 14.12], [-0.87, 2.51, 14.87], [1.75, 4.04, 14.87], [-0.88, 5.54, 14.87], [-0.0, 0.0, 15.58], [4.36, 3.53, 16.24], [1.74, 2.01, 16.24], [4.36, 0.5, 16.24], [0.0, 4.02, 17.01], [2.58, 4.57, 17.69], [-1.76, 6.0, 17.69], [-0.82, 1.52, 17.69], [3.49, 2.01, 18.27], [0.79, 5.67, 18.99], [-1.83, 3.9, 19.0], [1.03, 2.5, 19.0], [-2.31, 4.05, 31.23], [2.34, 0.02, 30.05], [0.01, 4.04, 28.58], [4.66, 0.01, 27.37], [2.33, 0.0, 24.62], [0.01, 4.04, 23.4], [-2.3, 4.0, 21.97], [2.21, 0.01, 20.71], [4.66, 0.02, 31.23], [-1.15, 2.03, 30.05], [0.01, 0.02, 28.58], [1.18, 2.03, 27.37], [-1.15, 2.03, 24.62], [0.0, 0.01, 23.43], [4.62, 0.01, 21.96], [-1.1, 1.92, 20.72], [1.18, 2.03, 31.23], [2.34, 4.04, 30.05], [3.5, 2.03, 28.58], [-2.31, 4.04, 27.37], [2.32, 4.04, 24.62], [3.49, 2.02, 23.44], [1.2, 2.06, 21.97], [2.39, 4.13, 20.7]], "relaxed_positions_A": [[3.49, 6.04, 7.17], [4.39, 3.41, 7.9], [1.83, 2.1, 7.9], [4.25, 0.51, 7.9], [0.0, 4.02, 8.46], [2.66, 4.48, 9.14], [1.78, 0.06, 9.14], [6.04, 1.5, 9.13], [3.49, 2.01, 9.99], [0.86, 5.53, 10.6], [-1.73, 4.02, 10.6], [0.87, 2.53, 10.6], [0.0, 0.0, 11.28], [2.61, 0.49, 12.01], [5.25, 2.02, 12.01], [2.6, 3.53, 12.01], [0.0, 4.03, 12.72], [0.87, 1.51, 13.44], [5.23, 0.0, 13.44], [-2.62, 4.53, 13.44], [3.49, 2.01, 14.12], [-0.86, 2.52, 14.85], [1.73, 4.03, 14.85], [-0.87, 5.53, 14.86], [-0.0, 0.0, 15.6], [4.36, 3.52, 16.25], [1.75, 2.02, 16.25], [4.36, 0.51, 16.25], [0.0, 4.03, 17.02], [2.6, 4.56, 17.72], [-1.76, 6.01, 17.72], [-0.84, 1.52, 17.72], [3.49, 2.01, 18.28], [0.85, 5.73, 19.02], [-1.9, 3.91, 19.02], [1.05, 2.45, 19.02], [-2.34, 4.0, 31.26], [2.31, -0.02, 30.08], [-0.02, 4.0, 28.61], [4.63, -0.03, 27.4], [2.33, -0.0, 24.65], [0.01, 4.02, 23.44], [-2.31, 4.0, 21.99], [2.22, 0.02, 20.7], [4.63, -0.02, 31.26], [-1.18, 1.99, 30.08], [-0.02, -0.03, 28.61], [1.15, 1.99, 27.4], [-1.16, 2.01, 24.65], [0.0, -0.0, 23.45], [4.63, -0.01, 21.98], [-1.12, 1.91, 20.69], [1.15, 1.99, 31.26], [2.31, 4.0, 30.08], [3.47, 1.99, 28.61], [-2.34, 4.0, 27.4], [2.33, 4.03, 24.64], [3.49, 2.01, 23.45], [1.18, 2.04, 21.98], [2.41, 4.12, 20.68]], "largest_force_eV_per_A": 0.041}, "run_times": ["structure search with the learned potential PET-MAD and D3 (60 atoms): 130 s on 16 vCPUs (AMD EPYC).", "r²SCAN+rVV10 relaxation of a slab in our DFT code, 5 runs (24 to 60 atoms): 54 to 637 s each on 16 vCPUs (AMD EPYC, Intel Xeon).", "r²SCAN+rVV10 single point of a slab in our DFT code, 5 runs (24 to 60 atoms): 45 to 198 s each on 16 vCPUs (AMD EPYC, Intel Xeon)."]}